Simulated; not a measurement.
{"formula": "K2TbPuTe4", "space_group": "P2/m", "property": "refractive index and optical absorption", "method": {"name": "r²SCAN+rVV10 by independent particles, moved to HSE06's gap, without excitons, local fields, phonons or spin–orbit coupling", "program": "our DFT code", "known_error": "We have no test on magnets or with 4f electrons held in the core, and in our tests on 54 other crystals with direct gaps over 1.2 eV, it missed the refractive index measured below the gap by 3% on average."}, "notes": ["Spin–orbit coupling, which is left out, splits a partly filled f shell, and may change the gap and this spectrum markedly.", "The onsets share the error of HSE06's gap. We have no test on such magnets, and in our tests on four magnetic dioxides of actinides HSE06 missed the measured gap by 0.3 eV on average.", "The remaining notes are on the crystal's structure and ground state.", "Tb is calculated as trivalent, with its 4f electrons held in the core, so their moment and levels are left out. Its PAW file is pslibrary's, regenerated with an added f projector that was set by agreement with VASP.", "A partly filled 5f shell has several states in r²SCAN, and a calculation can end in one that is up to 0.1 eV per atom above the lowest, with another gap and another ranking of the magnetic orders.", "With moments on an open 5f shell, the gap in r²SCAN+rVV10 was typically one to two thirds of HSE06's in our tests, both without spin–orbit coupling, which may narrow them.", "With spin–orbit coupling a gap in r²SCAN+rVV10 is usually too narrow, so it needn't be nearer the real one than the gap without.", "The ground state's values with spin–orbit coupling are our DFT code's without it, plus the changes that VASP finds in r²SCAN, since our DFT code can't add it with our PAW files that hold 4f electrons in the core.", "r²SCAN+rVV10 can choose the wrong magnetic order, or give one to a crystal that really has none."], "caution": "Some of these results are doubtful; see the notes after them.", "values": {"refractive_index_at_long_wavelengths": 2.43, "electronic_permittivity": 5.91, "refractive_index_at_589_nm": 2.75, "refractive_index_at_589_nm_by_polarisation": {"nearly perpendicular to the ab plane": 2.45, "at 8° from a": 2.82, "along b": 2.95}, "birefringence_at_long_wavelengths": 0.214, "birefringence_at_589_nm": 0.502, "abbe_number": null, "onset_of_direct_absorption_at_1_per_μm_eV": 2.02, "onset_above_band_gap_eV": 0.13, "onset_of_direct_absorption_at_10_per_μm_eV": 2.73, "direct_absorption_at_589_nm_per_μm": 1.5, "efficiency_of_an_ideal_solar_cell_0.5_μm_thick_by_direct_absorption_percent": 19.9}, "structure": {"cell": {"a": 7.871, "b": 4.513, "c": 8.475, "beta": 107.89}, "sites": [["K", "1a", 0, 0, 0], ["K", "1e", 0.5, 0.5, 0], ["Tb", "1f", 0, 0.5, 0.5], ["Pu", "1g", 0.5, 0, 0.5], ["Te", "2m", 0.2329, 0, 0.7127], ["Te", "2n", 0.2572, 0.5, 0.2861]], "relaxed_in": "r²SCAN+rVV10", "starting_structure": "a calculated one from the Alexandria database"}, "ground_state": {"method": "r²SCAN+rVV10", "program": "our DFT code", "energy_above_hull_meV_per_atom": 0, "magnetic_order_without_4f_moments": "antiferromagnetic"}, "notes_on_the_results": {"notes": ["Every transition is moved up by 0.97 eV, which makes the least direct gap 1.89 eV, as in HSE06. That is also its band gap.", "The transition across r²SCAN+rVV10's least direct gap is forbidden or nearly so: its Kane energy 2|p|²/m is under 0.01 eV. The first transition at that point whose mean Kane energy is 1 eV or more lies 1.55 eV higher.", "Some polarisation reaches 1 per μm at 1.93 eV, and at 2.63 eV all of them do, a spread of 0.70 eV. The first polarisation lies at 8° from a and the last perpendicular to the ab plane, 80° apart. In between, the strongest absorption falls back to 0.91 per μm, at 2.29 eV.", "Up to 9 eV, the mean ε₂, smoothed by 0.1 eV, has peaks of 0.53 at 2.2 eV, 6.4 at 4.2 eV, 8.2 at 6.4 eV and 8.3 at 7.1 eV.", "Light of 589 nm lies above the direct gap, so the index there is the real part of a complex one, which we haven't tested and which can change fast with the wavelength. The mean index rises by 0.2307 from 656 to 486 nm, for an Abbe number of 7.6, which doesn't count, since the crystal absorbs at or near those wavelengths.", "Sunlight (AM1.5G) offers 17.3 mA/cm² above the band gap of 1.89 eV, of which a film 500 nm thick on a mirror, with no reflection at its front, absorbs 13.7. With only the radiative loss of a perfect absorber with that gap, a film's efficiency would be 19.9%. That is as uncertain as the absorption near the edge.", "The shift exceeds the gap that it corrects, so the strength of the absorption near the edge is uncertain. Where that absorption is strong, the index is uncertain too, even at long wavelengths. In a magnet one shift for all transitions is crude, and those within an ion's own shell, which colour many such crystals, are missing. With Pu, spin–orbit coupling could lower the edge by anything from almost nothing to about 1.2 eV, and no value from this spectrum is corrected for that. If p, d or f levels of Pu and Te form a band edge, spin–orbit coupling mixes them, which can brighten a weak or forbidden transition, though not one that parity forbids, and can shrink the spread between polarisations. The 4f electrons of Tb are held in the core, so every transition from or to them is missing, and the real crystal can absorb light below these onsets. r²SCAN+rVV10 misplaces the f levels of Pu, so the transitions from or to them are unreliable.", "The remaining notes are on the crystal's structure and ground state.", "The ground state's moments on plutonium are the spins alone, without the orbital moments that spin–orbit coupling brings. The real moments on plutonium, and their order, may be quite different, or they may vanish.", "The ground state's band edges weren't searched for again with spin–orbit coupling, so its gap with that may be too wide."]}, "run_times": {"this_property": ["Our DFT code, HSE06 single point with band energies (16 atoms, 16 k-points, bands at 6 k-points, spin-polarised): 11 min on 16 vCPUs (AMD EPYC).", "Our DFT code, HSE06 single point with band energies (16 atoms, 16 k-points, bands at 6 k-points, spin-polarised): 6.5 min on 32 vCPUs (AMD EPYC).", "Our DFT code, PBEsol+U single point, 2 runs (16 atoms, 9 k-points, spin-polarised): 11 to 30 s each on 4 vCPUs (AMD EPYC).", "Our DFT code, PBEsol+U search for the lowest filling of the orbitals (16 atoms, 9 k-points, spin-polarised, light settings): 56 s on 4 vCPUs (AMD EPYC).", "Our DFT code, r²SCAN+rVV10 single point with independent-particle optics, 2 runs (16 atoms, 4×4×4 k-mesh, spin-polarised): 78 s (1 k-point for the optics, 62 empty bands) and 25 min (132 empty bands, k·p interpolation between the k-points) on 16 vCPUs (AMD EPYC).", "Together these used 13 vCPU-hours."]}}